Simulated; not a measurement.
{"fragment": "F", "formula": "F", "face": "δ-Ni₂Si(100)", "about": "Part of a network of reactions for the thermal atomic layer deposition of Ni2Si on itself. The slab was cut from the crystal at rev-vdW-DF2's lattice (a = 5.016, b = 3.715, c = 7.040 Å), and is 6.9 Å thick, with its lowest 44% of atoms held and Ni outermost. In rev-vdW-DF2 it had the lowest surface energy, by only 1 to 3%, of 57 endings of 9 low-index faces that aren't polar, each in its smallest cell, at chemical potentials midway between those of the film's equilibria with its two neighbouring solids. In rev-vdW-DF2's tests of this slab with Cl, CO and an adatom, a finer k-mesh than the energies' moved an energy of adsorption by up to 0.007 eV (0.5%), a wider cell (where the site was the same) by 0.009 eV (0.7%), and more held layers by 0.07 eV (5.0%), where the percentages are of those energies' mean size. The film is taken to be this form of the crystal, though it may grow in another, or be amorphous.", "method": "Plane-wave PAW DFT. rev-vdW-DF2 made the structures and vibrations, from starts that learned potentials proposed, and r²SCAN+rVV10, optB88-vdW and RPBE are single points on those structures. optB88-vdW is close kin to rev-vdW-DF2, so their agreement shows little, and RPBE has no dispersion, so it binds large fragments too weakly. A star marks what is adsorbed. Each fragment is alone in its cell on a clean face, where a film that grows is crowded and rough. Energies are electronic, with no zero-point energy unless they say so. The slab is Ni48Si24, with its lowest 32 atoms held, in a cell of 1.05 nm² by 22.5 Å, with a dipole correction. Its k-mesh is 2×2 shifted for structures and 3×3 for energies, which are extrapolated from a Gaussian smearing of 0.2 eV. Each energy had a search for lower electronic states. rev-vdW-DF2's also tested for a magnet, and the other methods have spin only where it found one. Free molecules and solids were relaxed in rev-vdW-DF2 too, in cells and meshes of their own, and each method has one cutoff for them and the slab. Atoms count as bonded within 1.22 times the sum of their covalent radii plus 0.1 Å, and hollows of different stacking aren't told apart. Wavenumbers are with the slab held still, so by the reduced mass the stretch of a bond to one of its atoms is too low, by up to about half where that atom is much the lighter.", "search": "The learned potential PET-MAD relaxed 32 starts, which were made by docking it at random sites. Another learned potential relaxed 48 more starts. DFT relaxed 5 of the proposed structures.", "known_errors": ["Against 9 binding energies of H, O and small molecules on Ru, Rh and Ir, derived from measurements, the mean absolute error was 0.33 eV (29% of the mean size) in rev-vdW-DF2, 0.49 (43%) in r²SCAN+rVV10, 0.33 (29%) in optB88-vdW and 0.29 (25%) in RPBE. In rev-vdW-DF2, all of them were too strong. RPBE's error is mostly that of NH₃ and two alkanes, which it binds too weakly or not at all. In rev-vdW-DF2, 7 differences between them of over 0.2 eV (0.61 on average) were 25% off, and 100% had the right sign. So rev-vdW-DF2 missed our pass mark (0.2 eV and 25%, with differences under 50% off and 85% right in sign). Trends between faces are barely tested. No measured case had a halogen, a precursor or a large ligand, or was on Mo or a compound.", "A random 75 early fragments were searched again, about three times as hard and from another seed. In rev-vdW-DF2 that found a state over 0.1 eV lower (3% of a mean formation energy) in 6 of them, by at most 0.8 eV. The larger ones among them had had about 50 to 65 starts on PET-MAD, where later ones have 112."], "adsorption_energy_eV": {"reaction": "F(g) → F*", "unpaired_electrons_in_the_gas": 1, "rev-vdW-DF2": -4.71, "r²SCAN+rVV10": -4.58, "optB88-vdW": -4.71, "RPBE": -4.26, "range": "0.45 eV, 10% of their mean size (0.13 eV without RPBE)", "signs": "agree"}, "formation_energy_eV": {"reaction": "HF(g) → F* + 0.5 H2(g)", "rev-vdW-DF2": -0.82, "r²SCAN+rVV10": -0.91, "optB88-vdW": -0.92, "RPBE": -0.58, "range": "0.34 eV, 42% of their mean size (0.10 eV without RPBE)", "signs": "agree"}, "desorption": {"about": "Whole, by detailed balance with an ideal gas, assuming that every collision sticks with no barrier, on 15 sites a nm². It may react sooner. The adsorbate's atoms vibrate harmonically on a rigid slab, with imaginary modes and those under 50 cm⁻¹ raised to that, which understates the entropy of what is loosely bound.", "°C": [200, 300, 400], "rev-vdW-DF2_zero_point_change_on_adsorbing_eV": 0.05, "free_energy_of_adsorption_at_10_Pa_eV": {"rev-vdW-DF2": [-3.72, -3.51, -3.31], "r²SCAN+rVV10": [-3.58, -3.38, -3.17], "optB88-vdW": [-3.72, -3.51, -3.31], "RPBE": [-3.26, -3.06, -2.86]}, "log10_rate_constant_per_s": {"rev-vdW-DF2": [-35.3, -26.7, -20.6], "r²SCAN+rVV10": [-33.9, -25.5, -19.6], "optB88-vdW": [-35.3, -26.7, -20.6], "RPBE": [-30.5, -22.7, -17.2], "range": [4.8, 4.0, 3.4], "range_without_RPBE": [1.4, 1.2, 1.0]}}, "in_rev-vdW-DF2": {"bonded": "F to 1 Si", "bonds_to_the_slab_Å": {"F1–Si(s)": [1.65]}, "bader_charge_e": -0.86, "work_function_eV": {"clean": 4.95, "with_it": 5.14}, "largest_move_of_a_slab_atom_Å": 0.17, "wavenumbers_cm-1": "91 120 565", "poses_and_their_eV_above_it_on_the_structures_mesh": [["F to 1 Si", 0.0], ["F to 1 Si", 0.17]], "structure_Å": "F1 0.00 0.00 1.13; Si(s) 0.26 0.28 -0.48"}, "run_times": ["a search for a fragment's poses with the learned potential PET-MAD (73 atoms): 63 s on 16 vCPUs (AMD EPYC).", "relaxations with a learned potential, and not DFT (73 atoms): 7 s on one shared H100.", "rev-vdW-DF2 relaxation of a slab, 6 runs (72 to 73 atoms): 23 to 488 s each on 16 vCPUs (AMD EPYC, Intel Xeon).", "rev-vdW-DF2 single point on a slab, with a search for lower electronic states, 3 runs (72 to 73 atoms): 21 to 347 s each on 16 vCPUs (AMD EPYC, Intel Xeon).", "r²SCAN+rVV10 single point on a slab, with a search for lower electronic states, 2 runs (72 to 73 atoms): 89 to 94 s each on 16 vCPUs (AMD EPYC).", "optB88-vdW single point on a slab, with a search for lower electronic states, 2 runs (72 to 73 atoms): 32 to 40 s each on 16 vCPUs (AMD EPYC).", "RPBE single point on a slab, with a search for lower electronic states, 2 runs (72 to 73 atoms): 26 to 33 s each on 16 vCPUs (AMD EPYC).", "rev-vdW-DF2 force constants of an adsorbate by finite differences in the DFT code (73 atoms): 68 s on 16 vCPUs (AMD EPYC)."]}